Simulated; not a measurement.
{"formula": "Sc2CoPd", "space_group": "Fm-3m", "property": "orbital make-up of the electronic states", "method": {"name": "r²SCAN, with Löwdin's projections of the states", "program": "our DFT code", "known_error": "In our tests on 61 crystals, our DFT code and VASP agreed within 0.05 eV on a centre and 1 point on a share nine times in ten, but another choice of orbitals often changes a share by 10 to 60% of itself, and typically moves a centre by 0.1 eV, or by 0.3 for an early metal's d and 0.7 for a metal's p."}, "notes": ["Our DFT code projects the states on free atoms' orbitals, made orthogonal by Löwdin's method, and our own script averages over energy, so counts and shares are approximate.", "A shell's centre is the mean energy of the middle 80% of its filled states, over all its element's atoms, and its marks are the means around their 10% and 90% points. Its count includes its share of the bonds, so a formally empty shell has one too.", "Energies are from the Fermi level, and states are counted down to −12 eV, or −17 for Sc 3d. A shell may have gaps between its marks, so its centre is a mean and needn't be a level. Weight in a distant band can pull a mark far out, and the centre too.", "Densities of states are of both spins, and are converged to about 5%, except beside narrow peaks and in dips. Those at the Fermi level are averaged over about 0.1 eV, so beside a steep edge they take in its tail.", "The rest of the states lies in shells that aren't named, such as most elements' outer s, or in no orbital, as between the atoms. Most metals' empty p shells aren't projected on, so their neighbours' counts and shares take in part of that weight.", "The d shell of Sc is wide enough to take in part of the neighbours' states, so its weight in the filled states and at the Fermi level can be too high.", "The remaining notes are on the crystal's structure and ground state.", "r²SCAN puts the magnetic metals Cr, Fe and Co too low in energy beside many of their compounds, so one that has been made can seem unstable, most of all where that element is among its competing phases.", "r²SCAN can give a metal moments that are too large, or that the real one lacks, and can choose the wrong order."], "structure": {"cell": {"a": 6.471}, "sites": [["Sc", "8c", 0.25, 0.25, 0.25], ["Co", "4a", 0, 0, 0], ["Pd", "4b", 0.5, 0.5, 0.5]], "relaxed_in": "r²SCAN", "starting_structure": "a calculated one from the Alexandria database"}, "values": {"filled_shells": {"Sc 3d": {"electrons_per_atom": 1.9, "centre_eV": -2.17, "lower_mark_eV": -4.3, "upper_mark_eV": -0.5}, "Co 3d": {"electrons_per_atom": 7.8, "centre_eV": -2.13, "lower_mark_eV": -3.5, "upper_mark_eV": -1.3}, "Pd 4d": {"electrons_per_atom": 9.2, "centre_eV": -4.0, "lower_mark_eV": -4.5, "upper_mark_eV": -3.0}}, "states_at_the_fermi_level_per_eV_per_atom": 0.46, "mean_states_per_eV_per_atom_in_ranges_from_the_fermi_level": {"−1.5 to 0 eV": 0.73, "−0.3 to 0 eV": 0.4, "0 to 0.3 eV": 0.66, "0 to 1.5 eV": 0.89}, "shares_at_the_fermi_level_percent": {"Sc 3d": 46, "Co 3d": 11, "Pd 4d": 7, "the rest": 35}, "states_at_the_fermi_level_per_eV_per_atom_of_its_element": {"Sc 3d": 0.43, "Co 3d": 0.21, "Pd 4d": 0.14}}, "ground_state": {"method": "r²SCAN", "program": "our DFT code", "energy_above_hull_meV_per_atom": 50, "magnetic_order": "antiferromagnetic"}, "notes_on_the_results": {"notes": ["Within 1.5 eV of the Fermi level the density of states, per eV and atom and averaged over about 0.1 eV, is highest (3.10) at the lower end of that range. Within 1.5 eV of the Fermi level it is lowest (0.31) at −0.60 eV.", "The remaining notes are on the crystal's structure and ground state.", "The crystal lies 50 meV per atom above another structure of this formula, one from Alexandria in space group P4/mmm."]}, "run_times": {"this_property": ["Our DFT code, r²SCAN single point with density of states (8 atoms, 384 k-points, 1,960-point k-mesh for the density of states, spin-polarised): 33 s on 16 vCPUs (Intel Xeon)."]}}